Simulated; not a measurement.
{"property": "core-level binding energies and their shifts (XPS)", "surface": "bare Rh(111)", "species": "HI (hydrogen iodide), after a reaction on the surface. It is split into I (bonded to the surface's Rh) and H (bonded to the surface's Rh). Within the adsorbate 1 I–H bond opened.", "structure_from": "r²SCAN+rVV10 in our DFT code relaxed it, after a search with a learned potential. That search was for the whole adsorbate and met this product on the way, so other products may lie lower, and the barrier to it wasn't calculated. In that functional it lies at -3.09 eV from the clean slab and the free adsorbate.", "series": ["Core levels of the products of the adsorption of the hydrogen halides on bare Rh(111), changing the halogen", "Core levels of the products of the adsorption of HI on the close-packed faces of bare metals, changing the metal"], "slab": "The slab was cut from the bulk crystal, with 4 atomic layers. The lowest 2 are held at the bulk's places. Here its cell has 64 Rh, I and H in all, on 0.99 nm², which makes 1.01 of the added species per nm².", "definition": "A binding energy is the energy that takes one electron out of that atom's core shell, with the other electrons relaxed and the nuclei held, as in the main line of an X-ray photoelectron spectrum (XPS). It counts from the Fermi level. For a shift from a gas, the clean face's work function is added. A shift is this line less the other, so that a positive one is a higher binding energy. Its initial-state part is the change in the depth of the shell's Kohn–Sham level without a hole, and its final-state part is the rest, which is negative where the hole is better screened. Satellites, multiplets and vibrations are left out.", "method": "Plane-wave PAW DFT in VASP 6.6.1, in r²SCAN, RPBE and PBEsol, all on that one structure, with a cutoff of 450 eV, real-space projectors, Gaussian smearing of 0.15 eV, a Γ-centred 3×3 mesh, and the Coulomb kernel cut off across the vacuum. The PAW files are Rh, I and H. Each energy is the difference of two self-consistent total energies, with and without the hole (ΔSCF). The hole is spherical and has no spin, and the rest of the core is frozen. The runs have no spin. The electron goes to the Fermi level. Our own classical correction, for a charge and its mirror image with the calculated dipole, takes out the repulsion of the hole's periodic images. Charges are Bader's, from critic2, and count the hole's own. They're only a rough guide to a shift, since a hole makes its atom's basin swell, and the border between two atoms of one element moves easily. So a species' gain of Bader electrons overstates what the hole draws from the slab, most of all where its atom is bonded to the surface. A bond here is a distance within about 0.4 Å of the sum of two covalent radii.", "scale": "The calculation gives only differences, so each functional is made to match one measured line of each element, which no shift depends on: I 3d5/2 at 627.56 eV in HI gas (as given by Beach, 1985); Rh 3d5/2 at 307.2 eV from the Fermi level in rhodium (as given by the X-Ray Data Booklet).", "known_errors": "Our lab check was on faces of metals, clean and with atoms or small molecules. r²SCAN missed 19 measured shifts of the substrate's own top atoms by 0.07 eV on average, or 20% of their mean size (RPBE by 0.06 eV and PBEsol by 0.06 eV), and by 0.1 at most, and had the right sign in 15 of the 15 of 0.2 eV or more. It missed 34 binding energies by 0.20 eV on average, or 0.05% (RPBE by 0.26 eV and PBEsol by 0.27 eV), and by 0.7 at most. In a change of those from one species or surface to another it missed by 0.29 eV, or 23% of the changes' mean size. That met our own marks. It had no case like this one, with such a species on this sort of substrate, so these values' errors may be larger. On the molecules by which we chose the PAW files, r²SCAN's shifts differed on average from those of all-electron PySCF, whose whole core relaxes, by 0.05 eV for I (1%; 3 molecules; 0.32 eV in the final-state part alone). No all-electron calculation has tested the frozen core of Rh. In tests on Al, Cu or Ru, a line moved by 0.02 eV on average and 0.07 at most with the holes twice as far apart, at the same coverage (6 holes, in PBEsol); by 0.01 eV on average and 0.02 at most with a finer k-mesh (6 holes, in PBEsol); by 0.04 eV on average and 0.14 at most with a cutoff of 600 eV and exact projectors (6 holes, in r²SCAN). At the top of a tall species the holes' distance moved one by 0.11 eV. No thicker slab of a metal was tested. No shift of a surface species from a free molecule was checked against measurements, and such a one also has the error of the face's vacuum level. The lines are for this coverage, and include the field of the species in the other cells. In three PBEsol tests outside metals, a quarter of the coverage moved a line by 0.14 to 0.37 eV, or 14 to 27% of the species' change to the vacuum level. A line also depends on its structure: bonds 0.02 Å shorter moved one molecule's Hf 4f by 0.22 eV.", "substrate": {"about": "Its own lines are of a hole in a supercell of 64 atoms of the bulk crystal, at the slab's calculated lattice. The scales' crystals have lattices of their own, so even a pure metal's line can differ a little from the one that sets its scale.", "binding_energy_eV": {"Rh 3d5/2": {"r²SCAN": 307.22, "RPBE": 307.22, "PBEsol": 307.22}}, "clean_face's_work_function_eV": {"r²SCAN": 5.14, "RPBE": 4.97, "PBEsol": 5.29}, "work_function_with_the_species_in_r²SCAN_eV": 4.86}, "lines": [{"line": "I 3d5/2", "atom": "I1", "which_is": "I, bonded to 3 Rh of the surface", "atoms_like_it_with_itself": 1, "bond_lengths_ang": {"surface Rh": [2.64, 2.65, 2.65]}, "height_over_the_clean_face's_outermost_heavy_atom_ang": 2.2, "binding_energy_eV": {"r²SCAN": 619.72, "RPBE": 619.79, "PBEsol": 619.79}, "shifts": [{"from": "free HI's I bonded to H", "eV": {"r²SCAN": -2.71, "RPBE": -2.81, "PBEsol": -2.49}, "initial-state_part_in_r²SCAN_eV": 1.34, "final-state_part_in_r²SCAN_eV": -4.05}], "in_r²SCAN": {"bader_charge_without_and_with_the_hole_e": [-0.03, 0.12], "species'_gain_of_bader_electrons_with_the_hole": 0.85, "correction_for_the_hole's_images_already_included_eV": 0.0}}, {"line": "Rh 3d5/2", "atom": "Rh2", "which_is": "surface Rh bonded to 9 Rh, and to I of the species", "atoms_like_it_with_itself": 3, "bond_lengths_ang": {"Rh": "2.65 to 2.75", "species I": [2.65]}, "height_over_the_clean_face's_outermost_heavy_atom_ang": 0.1, "binding_energy_eV": {"r²SCAN": 306.88, "RPBE": 306.87, "PBEsol": 306.87}, "shifts": [{"from": "the substrate's own line", "eV": {"r²SCAN": -0.34, "RPBE": -0.35, "PBEsol": -0.34}, "initial-state_part_in_r²SCAN_eV": -0.43, "final-state_part_in_r²SCAN_eV": 0.09}], "in_r²SCAN": {"bader_charge_without_and_with_the_hole_e": [-0.04, -0.14], "correction_for_the_hole's_images_already_included_eV": 0.0}}, {"line": "Rh 3d5/2", "atom": "Rh3", "which_is": "surface Rh bonded to H and 9 Rh", "atoms_like_it_with_itself": 3, "bond_lengths_ang": {"H": [1.84], "Rh": "2.64 to 2.75"}, "height_over_the_clean_face's_outermost_heavy_atom_ang": 0.0, "binding_energy_eV": {"r²SCAN": 306.8, "RPBE": 306.8, "PBEsol": 306.79}, "shifts": [{"from": "the substrate's own line", "eV": {"r²SCAN": -0.42, "RPBE": -0.42, "PBEsol": -0.43}, "initial-state_part_in_r²SCAN_eV": -0.47, "final-state_part_in_r²SCAN_eV": 0.05}], "in_r²SCAN": {"bader_charge_without_and_with_the_hole_e": [0.0, -0.12], "range_of_the_like_atoms'_initial-state_shifts_from_this_one_eV": [-0.04, 0.03], "correction_for_the_hole's_images_already_included_eV": 0.0}}], "agreement_of_the_functionals": {"shifts_whose_sign_they_agree_on": 3, "shifts_whose_sign_they_disagree_on": 0, "their_mean_span": "0.11 eV, or 10% of the shifts' mean size"}, "clean_face's_top_atoms'_binding_energies_in_r²SCAN_eV": ["Rh bonded to 9 Rh, 0.0 Å deep: 306.79", "Rh bonded to 12 Rh, 2.2 Å deep: 307.41"], "structure": {"about": "In Å, with z along the outward normal. The atoms with lines are numbered, and the rest of the species and the slab's nearest atoms follow.", "cell_ang": [[10.714, 0.0, 0.0], [-5.357, 9.279, 0.0], [0.0, 0.0, 19.0]], "atoms": ["I1 0.00 0.00 0.00", "Rh2 -0.02 1.59 -2.12", "Rh3 2.62 6.20 -2.14", "H 3.99 5.41 -1.20", "Rh 1.36 -0.79 -2.12", "Rh -0.02 6.18 -2.18", "Rh 1.33 6.96 -4.33", "Rh -1.39 -0.77 -2.12", "Rh 1.31 3.87 -2.17", "Rh -1.36 3.88 -2.18", "Rh 1.31 8.51 -2.17", "Rh -1.35 2.31 -4.32", "Rh 1.31 2.32 -4.31", "Rh 4.00 6.97 -4.31", "Rh 2.66 4.64 -4.32", "Rh -0.02 0.00 -4.32", "Rh -2.73 1.56 -2.18", "Rh 2.69 1.56 -2.18", "Rh 4.00 3.83 -2.15", "Rh 5.37 6.17 -2.16"]}, "run_times": ["the ground state of a slab in VASP, in PBEsol and then RPBE and then r²SCAN (66 atoms): 1,625 s on 16 vCPUs (AMD EPYC).", "a core hole of a slab in VASP, in PBEsol and then RPBE and then r²SCAN, 3 runs (66 atoms): 1,294 to 2,361 s each on 16 vCPUs (AMD EPYC)."]}